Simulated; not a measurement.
{"formula": "MgGaBO4", "space_group": "Cmcm", "property": "electric field gradients and quadrupole couplings", "method": {"name": "r²SCAN", "program": "dft", "known_error": "In our tests on 74 crystals, 83 quadrupole couplings of various elements lay typically 10% from the measured ones, and within 25% four times in five, though small ones can be far off."}, "notes": ["The gradients are for atoms at rest. Vzz is the tensor's principal value of largest size. A coupling is the size of eQVzz/h, for the isotope's tabulated quadrupole moment Q (Stone, IAEA, INDC(NDS)-0833, 2021). A site's number counts its element's sites in the structure's order.", "The remaining notes are on the crystal's structure and ground state.", "The gap in r²SCAN is typically 20 to 30% too narrow, by our tests."], "caution": "Some of these results are doubtful; see the notes after them.", "values": {"sites": {"Mg": {"Vzz_1e21_V_per_m2": 0.86, "asymmetry": 0.33, "isotope": "25Mg", "quadrupole_coupling_size_MHz": 4.14, "highest_NQR_line_MHz": 1.22}, "Ga": {"Vzz_1e21_V_per_m2": -8.22, "asymmetry": 0.98, "isotope": "69Ga", "quadrupole_coupling_size_MHz": 34.0, "highest_NQR_line_MHz": 19.5}, "B": {"Vzz_1e21_V_per_m2": -0.47, "asymmetry": 0.63, "isotope": "11B", "quadrupole_coupling_size_MHz": 0.466, "highest_NQR_line_MHz": 0.248}, "O1": {"Vzz_1e21_V_per_m2": -10.0, "asymmetry": 0.97, "isotope": "17O", "quadrupole_coupling_size_MHz": 6.2, "highest_NQR_line_MHz": 1.65}, "O2": {"Vzz_1e21_V_per_m2": -7.65, "asymmetry": 0.54, "isotope": "17O", "quadrupole_coupling_size_MHz": 4.74, "highest_NQR_line_MHz": 1.35}}}, "structure": {"cell": {"a": 5.386, "b": 8.219, "c": 5.667}, "sites": [["Mg", "4a", 0, 0, 0], ["Ga", "4c", 0, 0.3483, 0.25], ["B", "4c", 0, 0.6474, 0.25], ["O", "8f", 0, 0.2493, 0.5413], ["O", "8g", 0.2208, 0.5286, 0.25]], "relaxed_in": "r²SCAN", "starting_structure": "a calculated one from the Alexandria database"}, "ground_state": {"method": "r²SCAN", "program": "dft", "energy_above_hull_meV_per_atom": 98, "magnetic_order": "none"}, "notes_on_the_results": {"notes": ["By Löwdin's projections, Ga's p orbital along the axis of Vzz holds 0.44 electrons, and the two across it 0.40 each on average. These counts move charge from anions to cations, so they compare only between sites with like neighbours, and to about 0.03 electron. In our tests an imbalance of under 0.2 electron followed the gradient poorly.", "Where the asymmetry is near 1, Vzz's sign and axis say little.", "The remaining notes are on the crystal's structure and ground state.", "The crystal lies 98 meV per atom above another structure of this formula, one from the Materials Project in space group Pnma."]}, "run_times": {"this_property": ["r²SCAN single point with electric field gradients (14 atoms, 300 k-points): 15 s on 4 vCPUs (Intel Xeon).", "r²SCAN single point (14 atoms, 300 k-points): 17 s on 4 vCPUs (Intel Xeon).", "Together these used 2.1 vCPU-minutes."]}}